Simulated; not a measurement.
{"formula": "InF", "space_group": "P4/nmm", "property": "Seebeck coefficient against doping and temperature", "of": {"carriers": "electrons"}, "method": {"name": "Boltzmann equation at a constant relaxation time, on r²SCAN's bands with spin–orbit coupling and without rVV10", "program": "The DFT code and BoltzTraP2 26.3.1", "known_error": "In our tests on six undoped semimetals at 300 K, it had the wrong sign in four, and missed the measured coefficients by 9 to 177 μV/K. In later tests with the DFT code on ScAs and WSi₂, whose bands overlap by over 1 eV, it had the right signs, and missed their small coefficients by up to 7 μV/K. Our only test on a doped crystal whose bands overlap by over 0.1 eV in r²SCAN was Cu₃SbSe₄, which is really a semiconductor, and there it missed measured coefficients by up to 340 μV/K."}, "notes": ["Each mass is that of one parabolic band with as many electrons and the same conductivity or Seebeck coefficient. Those are of the electrons alone, and count the undoped crystal's own among them.", "The values without an axis are for grains of all orientations side by side.", "While one sign of carrier conducts, the coefficient depends on how the relaxation time changes with energy, and not on its length. The second set of values has scattering in proportion to the density of states, which in doped crystals missed measurements by more, nearly always falling short, and sometimes had the wrong sign. Among undoped semimetals it had the measured sign in CoSi, NbP, NbAs, TaAs and ScAs, but on r²SCAN's bands not in Fe₂VAl.", "Doping only moves the Fermi level in the static crystal's bands, which is crude at 10²¹ per cm³. Phonon drag and polarons are left out, and whether the crystal can be so doped or so heated isn't calculated."], "caution": "Some of these results are doubtful; see the notes after them.", "values": {"net_doping_per_cm3": [1e+18, 1e+19, 1e+20, 1e+21], "seebeck_coefficient_microvolt_per_K": {"300 K": [-7, -7, -8, -9], "600 K": [-14, -15, -15, -17], "900 K": [-21, -21, -22, -27]}, "seebeck_coefficient_with_scattering_by_density_of_states_microvolt_per_K": {"300 K": [-6, -6, -6, -6], "600 K": [-12, -12, -12, -12], "900 K": [-17, -17, -17, -16]}, "seebeck_coefficient_by_axis_microvolt_per_K": {"a": {"300 K": [-11, -11, -11, -11], "600 K": [-21, -21, -21, -21], "900 K": [-31, -31, -31, -32]}, "c": {"300 K": [4, 4, 4, 3], "600 K": [9, 9, 8, 4], "900 K": [13, 13, 12, 4]}}, "conductivity_over_relaxation_time_1e18_per_ohm_m_s": {"300 K": [110, 110, 110, 140], "600 K": [110, 110, 110, 140], "900 K": [110, 110, 110, 140]}, "conductivity_over_relaxation_time_by_axis_1e18_per_ohm_m_s": {"a": {"300 K": [120, 120, 130, 180], "600 K": [120, 130, 130, 180], "900 K": [130, 130, 130, 180]}, "c": {"300 K": [71, 71, 70, 63], "600 K": [72, 71, 71, 64], "900 K": [72, 72, 71, 65]}}, "undoped_seebeck_coefficient_microvolt_per_K": {"300 K": -7, "600 K": -14, "900 K": -21}, "undoped_seebeck_coefficient_with_scattering_by_density_of_states_microvolt_per_K": {"300 K": -6, "600 K": -12, "900 K": -17}, "undoped_seebeck_coefficient_by_axis_microvolt_per_K": {"a": {"300 K": -11, "600 K": -21, "900 K": -31}, "c": {"300 K": 4, "600 K": 9, "900 K": 13}}, "undoped_conductivity_over_relaxation_time_1e18_per_ohm_m_s": {"300 K": 110, "600 K": 110, "900 K": 110}, "undoped_conductivity_over_relaxation_time_by_axis_1e18_per_ohm_m_s": {"a": {"300 K": 120, "600 K": 120, "900 K": 130}, "c": {"300 K": 71, "600 K": 72, "900 K": 72}}, "undoped_carriers_of_each_sign_per_cm3": {"300 K": 6.1e+20, "600 K": 6.2e+20, "900 K": 6.4e+20}, "fermi_level_above_the_conduction_band_bottom_eV": {"300 K": [0.49, 0.49, 0.51, 0.73], "600 K": [0.49, 0.49, 0.51, 0.73], "900 K": [0.49, 0.49, 0.51, 0.73]}, "conductivity_mass_in_electron_masses": {"300 K": [0.24, 0.24, 0.25, 0.28], "600 K": [0.24, 0.24, 0.25, 0.28], "900 K": [0.25, 0.25, 0.25, 0.28]}, "seebeck_mass_in_electron_masses": {"300 K": [0.5, 0.5, 0.51, 0.53], "600 K": [0.51, 0.51, 0.51, 0.53], "900 K": [0.51, 0.51, 0.51, 0.55]}, "highest_power_factor_over_relaxation_time_1e10_W_per_m_K2_s": {"300 K": 1.0, "600 K": 4.2, "900 K": 10}, "doping_at_that_power_factor_per_cm3": {"300 K": 1e+21, "600 K": 1e+21, "900 K": 1e+21}, "seebeck_coefficient_at_that_power_factor_microvolt_per_K": {"300 K": -9, "600 K": -17, "900 K": -27}, "overlap_of_these_bands_eV": 1.02}, "structure": {"origin_choice": 2, "cell": {"a": 3.889, "c": 4.873}, "sites": [["In", "2c", 0.25, 0.25, 0.2938], ["F", "2a", 0.75, 0.25, 0]], "relaxed_in": "r²SCAN+rVV10", "starting_structure": "a calculated one from the Alexandria database"}, "ground_state": {"method": "r²SCAN+rVV10", "program": "dft", "energy_above_hull_meV_per_atom": 23, "magnetic_order": "none"}, "notes_on_the_results": {"notes": ["The undoped crystal's own electrons and holes change the coefficient by 10 μV/K or more up to 10²⁰ per cm³ at 300 K, up to 10²¹ at 600 K and up to 10²¹ at 900 K, and the second set's often at heavier doping and lower temperature too. Those values hang on the overlap, and on giving electrons and holes the same relaxation time. r²SCAN can close a real gap. HSE06 gives these bands no gap.", "The bands have an overlap of 1.02 eV, against an overlap of 1.01 eV without spin–orbit coupling. A narrow gap or an overlap can change much with the method, and these results with it.", "Within 0.3 eV of their bottom, the conduction bands have minima at M (one valley, shared by 2 bands). Valleys with a barrier of under 15 meV between them count as one.", "BoltzTraP2 interpolated the bands from 737 k-points that symmetry leaves distinct, and misses further points in and around the overlap by about 1 meV.", "If the real crystal has a gap, even HSE06 may leave it too narrow or closed, since the structure was relaxed without one, which can move the bonds that set it.", "The undoped values hang on the overlap, and the coefficient above all on the assumption that electrons and holes have the same relaxation time.", "The highest power factor is sought among the dopings of 10¹⁷ to 10²¹ per cm³ that give the coefficient the carriers' own sign, and leave the Fermi level within 0.5 eV of the overlap. At 300, 600 and 900 K it is still rising at one of those limits. At 300, 600 and 900 K its coefficient is under 100 μV/K in size, so the carriers' own conduction of heat would leave a poor thermoelectric."]}, "run_times": {"this_property": ["r²SCAN single point, 2 runs (4 atoms): 5 s (108 k-points) and 13 s (2,880 k-points) on 4 vCPUs (AMD EPYC).", "r²SCAN single point with band energies (4 atoms, 588 k-points, bands at 258 k-points): 12 s on 4 vCPUs (AMD EPYC).", "r²SCAN+SOC single point with band energies, 4 runs (4 atoms, 720 k-points): from 6 s (bands at 60 k-points) to 12 s (bands at 256 k-points) on 16 vCPUs (AMD EPYC), summing to 36 s.", "BoltzTraP2, band interpolation and Boltzmann transport (4 atoms, 3 bands, 737 irreducible k-points): 32 s on 4 vCPUs (AMD EPYC).", "BoltzTraP2, band interpolation and search for valleys (4 atoms, 3 bands, 737 irreducible k-points): 31 s on 4 vCPUs (AMD EPYC).", "Together these used 16 vCPU-minutes."]}}